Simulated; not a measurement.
{"property": "core-level binding energies and their shifts (XPS)", "surface": "bare Ir(111)", "species": "CF3COOH (trifluoroacetic acid), adsorbed whole. 1 of its C is bonded to 1 Ir of the surface; 2 of its O are each bonded to 1 Ir of the surface.", "series": ["Core levels after adsorption of the carboxylic acids, RCOOH, on bare Ir(111), changing the group R", "Core levels after adsorption of CF3COOH on the close-packed faces of bare metals, changing the metal"], "slab": "The slab was cut from the bulk crystal, with 4 atomic layers. The lowest 2 are held at the bulk's places. Here its cell has 64 Ir, 2 O, 2 C, 3 F and H in all, on 1.02 nm², which makes 0.98 of the added species per nm².", "definition": "A binding energy is the energy that takes one electron out of that atom's core shell, with the other electrons relaxed and the nuclei held, as in the main line of an X-ray photoelectron spectrum (XPS). It counts from the Fermi level. For a shift from a gas, the clean face's work function is added. A shift is this line less the other, so that a positive one is a higher binding energy. Its initial-state part is the change in the depth of the shell's Kohn–Sham level without a hole, and its final-state part is the rest, which is negative where the hole is better screened. Satellites, multiplets and vibrations are left out.", "method": "Plane-wave PAW DFT in VASP 6.6.1, in r²SCAN, RPBE and PBEsol, all on that one structure, with a cutoff of 450 eV, real-space projectors, Gaussian smearing of 0.15 eV, a shifted 3×3 mesh, and the Coulomb kernel cut off across the vacuum. The PAW files are Ir, O, C, F and H. Each energy is the difference of two self-consistent total energies, with and without the hole (ΔSCF). The hole is spherical and has no spin, and the rest of the core is frozen. The runs have no spin. The electron goes to the Fermi level. Our own classical correction, for a charge and its mirror image with the calculated dipole, takes out the repulsion of the hole's periodic images. Charges are Bader's, from critic2, and count the hole's own. They're only a rough guide to a shift, since a hole makes its atom's basin swell, and the border between two atoms of one element moves easily. So a species' gain of Bader electrons overstates what the hole draws from the slab, most of all where its atom is bonded to the surface. A bond here is a distance within about 0.4 Å of the sum of two covalent radii.", "scale": "The calculation gives only differences, so each functional is made to match one measured line of each element, which no shift depends on: O 1s at 539.9 eV in H2O gas (as given by Ozaki et al., 2016); C 1s at 290.84 eV in CH4 gas (as given by Wang and Chong, 2025); F 1s at 694.31 eV in HF gas (as given by Beach, 1985); Ir 4f7/2 at 60.8 eV from the Fermi level in iridium (as given by the X-Ray Data Booklet).", "known_errors": "Our lab check was on faces of metals, clean and with atoms or small molecules. r²SCAN missed 19 measured shifts of the substrate's own top atoms by 0.07 eV on average, or 20% of their mean size (RPBE by 0.06 eV and PBEsol by 0.06 eV), and by 0.1 at most, and had the right sign in 15 of the 15 of 0.2 eV or more. It missed 34 binding energies by 0.20 eV on average, or 0.05% (RPBE by 0.26 eV and PBEsol by 0.27 eV), and by 0.7 at most. In a change of those from one species or surface to another it missed by 0.29 eV, or 23% of the changes' mean size. That met our own marks. It had no case like this one, with such a species on this sort of substrate, so these values' errors may be larger. On the molecules by which we chose the PAW files, r²SCAN's shifts differed on average from those of all-electron PySCF, whose whole core relaxes, by 0.03 eV for O (2%; 8 molecules; 0.05 eV in the final-state part alone), 0.05 eV for C (1%; 10 molecules; 0.03 eV in the final-state part alone) and 0.03 eV for F (3%; 8 molecules; 0.01 eV in the final-state part alone). No all-electron calculation has tested the frozen core of Ir. In tests on Al, Cu or Ru, a line moved by 0.02 eV on average and 0.07 at most with the holes twice as far apart, at the same coverage (6 holes, in PBEsol); by 0.01 eV on average and 0.02 at most with a finer k-mesh (6 holes, in PBEsol); by 0.04 eV on average and 0.14 at most with a cutoff of 600 eV and exact projectors (6 holes, in r²SCAN). At the top of a tall species the holes' distance moved one by 0.11 eV. No thicker slab of a metal was tested. No shift of a surface species from a free molecule was checked against measurements, and such a one also has the error of the face's vacuum level. The lines are for this coverage, and include the field of the species in the other cells. In three PBEsol tests outside metals, a quarter of the coverage moved a line by 0.14 to 0.37 eV, or 14 to 27% of the species' change to the vacuum level. A line also depends on its structure: bonds 0.02 Å shorter moved one molecule's Hf 4f by 0.22 eV.", "substrate": {"about": "Its own lines are of a hole in a supercell of 64 atoms of the bulk crystal, at the slab's calculated lattice. The scales' crystals have lattices of their own, so even a pure metal's line can differ a little from the one that sets its scale.", "binding_energy_eV": {"Ir 4f7/2": {"r²SCAN": 60.81, "RPBE": 60.81, "PBEsol": 60.81}}, "clean_face's_work_function_eV": {"r²SCAN": 5.56, "RPBE": 5.35, "PBEsol": 5.64}, "work_function_with_the_species_in_r²SCAN_eV": 5.66}, "lines": [{"line": "O 1s", "atom": "O1", "which_is": "O in CF3COOH, bonded to C, and to Ir of the surface", "atoms_like_it_with_itself": 1, "bond_lengths_ang": {"C": [1.34], "surface Ir": [2.05]}, "height_over_the_clean_face's_outermost_heavy_atom_ang": 2.0, "binding_energy_eV": {"r²SCAN": 530.24, "RPBE": 530.32, "PBEsol": 530.47}, "shifts": [{"from": "free CF3COOH's O bonded to C", "eV": {"RPBE": -3.61, "PBEsol": -3.36}, "initial-state_part_in_r²SCAN_eV": 0.38, "final-state_part_in_r²SCAN_eV": -4.04}], "in_r²SCAN": {"bader_charge_without_and_with_the_hole_e": [-1.05, -0.7], "species'_gain_of_bader_electrons_with_the_hole": 0.68, "correction_for_the_hole's_images_already_included_eV": -0.01}}, {"line": "C 1s", "atom": "C2", "which_is": "C in CF3COOH, bonded to 2 O and C, and to Ir of the surface", "atoms_like_it_with_itself": 1, "bond_lengths_ang": {"O": [1.34, 1.51], "C": [1.54], "surface Ir": [2.1]}, "height_over_the_clean_face's_outermost_heavy_atom_ang": 2.0, "binding_energy_eV": {"r²SCAN": 286.43, "RPBE": 286.42, "PBEsol": 286.55}, "shifts": [{"from": "free CF3COOH's C bonded to 2 O and C", "eV": {"r²SCAN": -4.41, "RPBE": -4.24, "PBEsol": -4.05}, "initial-state_part_in_r²SCAN_eV": -0.38, "final-state_part_in_r²SCAN_eV": -4.03}], "in_r²SCAN": {"bader_charge_without_and_with_the_hole_e": [0.96, 0.06], "species'_gain_of_bader_electrons_with_the_hole": 0.8, "correction_for_the_hole's_images_already_included_eV": -0.02}}, {"line": "F 1s", "atom": "F3", "which_is": "F in CF3COOH, bonded to C", "atoms_like_it_with_itself": 3, "bond_lengths_ang": {"C": [1.34]}, "height_over_the_clean_face's_outermost_heavy_atom_ang": 3.2, "binding_energy_eV": {"r²SCAN": 686.88, "RPBE": 686.88, "PBEsol": 686.86}, "shifts": [{"from": "free CF3COOH's F bonded to C", "eV": {"r²SCAN": -2.13, "RPBE": -2.13, "PBEsol": -2.03}, "initial-state_part_in_r²SCAN_eV": -0.13, "final-state_part_in_r²SCAN_eV": -2.0}], "in_r²SCAN": {"bader_charge_without_and_with_the_hole_e": [-0.67, 0.05], "species'_gain_of_bader_electrons_with_the_hole": 0.41, "range_of_the_like_atoms'_initial-state_shifts_from_this_one_eV": [-0.04, 0.02], "correction_for_the_hole's_images_already_included_eV": -0.16}}, {"line": "O 1s", "atom": "O4", "which_is": "O in CF3COOH, bonded to H and C, and to Ir of the surface", "atoms_like_it_with_itself": 1, "bond_lengths_ang": {"H": [0.97], "C": [1.51], "surface Ir": [2.18]}, "height_over_the_clean_face's_outermost_heavy_atom_ang": 2.1, "binding_energy_eV": {"r²SCAN": 532.25, "RPBE": 532.28, "PBEsol": 532.35}, "shifts": [{"from": "free CF3COOH's O bonded to H and C", "eV": {"r²SCAN": -3.55, "RPBE": -3.54, "PBEsol": -3.32}, "initial-state_part_in_r²SCAN_eV": 0.2, "final-state_part_in_r²SCAN_eV": -3.75}], "in_r²SCAN": {"bader_charge_without_and_with_the_hole_e": [-1.07, -0.74], "species'_gain_of_bader_electrons_with_the_hole": 0.58, "correction_for_the_hole's_images_already_included_eV": -0.02}}, {"line": "C 1s", "atom": "C5", "which_is": "C in CF3COOH, bonded to 3 F and C", "atoms_like_it_with_itself": 1, "bond_lengths_ang": {"F": [1.34, 1.34, 1.35], "C": [1.54]}, "height_over_the_clean_face's_outermost_heavy_atom_ang": 3.2, "binding_energy_eV": {"r²SCAN": 290.94, "RPBE": 290.76, "PBEsol": 290.79}, "shifts": [{"from": "free CF3COOH's C bonded to 3 F and C", "eV": {"r²SCAN": -2.63, "RPBE": -2.61, "PBEsol": -2.48}, "initial-state_part_in_r²SCAN_eV": -0.24, "final-state_part_in_r²SCAN_eV": -2.39}], "in_r²SCAN": {"bader_charge_without_and_with_the_hole_e": [1.87, 0.9], "species'_gain_of_bader_electrons_with_the_hole": 0.57, "correction_for_the_hole's_images_already_included_eV": -0.11}}, {"line": "Ir 4f7/2", "atom": "Ir6", "which_is": "surface Ir bonded to 9 Ir, and to O of the species", "atoms_like_it_with_itself": 2, "bond_lengths_ang": {"Ir": "2.65 to 2.79", "species O": [2.18]}, "height_over_the_clean_face's_outermost_heavy_atom_ang": 0.0, "binding_energy_eV": {"r²SCAN": 60.64, "RPBE": 60.63, "PBEsol": 60.65}, "shifts": [{"from": "the substrate's own line", "eV": {"r²SCAN": -0.16, "RPBE": -0.17, "PBEsol": -0.16}, "initial-state_part_in_r²SCAN_eV": -0.2, "final-state_part_in_r²SCAN_eV": 0.04}], "in_r²SCAN": {"bader_charge_without_and_with_the_hole_e": [0.14, -0.03], "range_of_the_like_atoms'_initial-state_shifts_from_this_one_eV": [0.0, 0.08], "correction_for_the_hole's_images_already_included_eV": 0.0}}, {"line": "Ir 4f7/2", "atom": "Ir7", "which_is": "surface Ir bonded to 9 Ir, and to C of the species", "atoms_like_it_with_itself": 1, "bond_lengths_ang": {"Ir": "2.72 to 2.77", "species C": [2.1]}, "height_over_the_clean_face's_outermost_heavy_atom_ang": 0.1, "binding_energy_eV": {"r²SCAN": 60.5, "RPBE": 60.5, "PBEsol": 60.49}, "shifts": [{"from": "the substrate's own line", "eV": {"r²SCAN": -0.31, "RPBE": -0.31, "PBEsol": -0.31}, "initial-state_part_in_r²SCAN_eV": -0.49, "final-state_part_in_r²SCAN_eV": 0.18}], "in_r²SCAN": {"bader_charge_without_and_with_the_hole_e": [0.03, -0.13], "correction_for_the_hole's_images_already_included_eV": 0.0}}], "agreement_of_the_functionals": {"shifts_whose_sign_they_agree_on": 7, "shifts_whose_sign_they_disagree_on": 0, "their_mean_span": "0.16 eV, or 7% of the shifts' mean size"}, "clean_face's_top_atoms'_binding_energies_in_r²SCAN_eV": ["Ir bonded to 9 Ir, 0.0 Å deep: 60.34", "Ir bonded to 12 Ir, 2.2 Å deep: 60.96"], "structure": {"about": "In Å, with z along the outward normal. The atoms with lines are numbered, and the rest of the species and the slab's nearest atoms follow.", "cell_ang": [[10.844, 0.0, 0.0], [-5.422, 9.391, 0.0], [0.0, 0.0, 21.0]], "atoms": ["O1 0.00 0.00 0.00", "C2 0.21 -1.32 -0.03", "F3 1.16 -3.11 1.23", "O4 -1.14 -2.00 0.10", "C5 1.00 -1.78 1.20", "Ir6 -1.77 -1.94 -1.99", "Ir7 0.96 -1.91 -1.90", "F 0.35 -1.43 2.33", "F 2.21 -1.21 1.23", "H -1.68 -1.40 0.64", "Ir -0.36 0.47 -1.97", "Ir -3.07 -1.14 -4.16", "Ir -1.73 -3.47 -4.18", "Ir -3.10 -4.28 -2.02", "Ir -4.47 -1.92 -2.01", "Ir -0.38 -1.13 -4.18", "Ir 2.33 -4.25 -2.02", "Ir 3.68 -1.91 -2.01", "Ir -3.11 0.45 -2.02", "Ir -0.37 -4.29 -2.03", "Ir 2.37 0.45 -2.03", "Ir 0.97 -3.47 -4.19", "Ir 2.32 -1.13 -4.18"]}, "run_times": ["the ground state of a slab in VASP, in PBEsol and then RPBE and then r²SCAN (72 atoms): 1,618 s on 16 vCPUs (AMD EPYC).", "a core hole of a slab in VASP, in PBEsol and then RPBE and then r²SCAN, 7 runs (72 atoms): 1,504 to 3,534 s each on 16 vCPUs (AMD EPYC, Intel Xeon)."]}